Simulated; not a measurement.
{"material": "amorphous Al₀.₉Ti₀.₁O₁.₅₅ on monolayer WS₂", "family": "amorphous insulators on monolayer channels", "design": {"channel": "WS2", "host": "Al", "guest": "Ti", "share": 0.1, "nitrogen": 0}, "what": "one periodic stack of amorphous Al₀.₉Ti₀.₁O₁.₅₅ and monolayer WS₂, with two interfaces", "formula": "Al46Ti5W12H8O83S24", "method": "A stack is periodic, with one perfect trigonal prismatic sheet of 12 formula units between the two faces of a film of the insulator. The film was melted and quenched alone by the learned potential PET-MAD, with every mass set to 25 u, and four hydrogens on each face, which extra anions balance (two H₂O in an oxide). Restraints kept it within 21 Å, the anions apart, and each hydrogen on an anion near its face. That potential, with D3's dispersion, laid the sheet on the film and set the stack's height. Then r²SCAN+rVV10 relaxed its atoms for up to about eight steps at Γ, and r²SCAN at one other k-point lined up the sheet and the film's middle by the potentials at their atoms. The insulator's edges are medians over 6 cells of the glass alone, which PET-MAD quenched and r²SCAN relaxed. They are from PBE0 with 1/ε∞ of exact exchange, in one snapshot of PET-MAD's zero-point and 300 K vibrations. The sheet is cut from the 2H crystal, as r²SCAN+rVV10 relaxes that. Its edges are the free sheet's in HSE06, each moved as spin–orbit coupling moves r²SCAN's. The code is our DFT code, but for the crystal, the spin–orbit shifts and the glass's ε∞, which are VASP's.", "check_against_measurements": {"summary": "This method failed its check, against 20 barriers for holes by photoemission on MoS₂ and WS₂ of one or more layers. A change of insulator was 1.31 eV off (root mean square), where 0.5 was allowed and predicting no change gives 1.28. The values were 1.0 eV off, and the worst, one each of TiO₂ and ZnO, 2.5 eV. Three changes of channel on silica were 0.95 eV off, against 0.57. Six conduction edges by internal photoemission were from 0.4 eV too low to 1.4 eV too high. These figures are from before hydrogen was tethered to the anions in the melt. The channel's gap, which the barrier for electrons subtracts, is unchecked, as are the density, the permittivity and the bonds.", "properties": {}}, "caveats": ["The barriers rest on the dipoles of the film's faces, which the potential and the assumed amount of hydrogen set, and the standard errors leave that out. The potential feels no long-range field, and nothing keeps a film unpolarised. So a stack's barriers are for the film's middle, between faces whose own can differ by 2 eV. An insulator that is grown on a sheet may meet it quite differently, and its screening of the sheet's gap isn't included.", "A stack has a gap if r²SCAN gives it over 0.3 eV at its one k-point. The others are averaged in, and the mean is unsound if they are the majority.", "By our own rule, a cell is partly crystallised if its cations' strongest Bragg peak is over half a perfect crystal's. Glassy ones have 0.15 to 0.4 of it, and some lie between.", "The hybrid's gaps of these glasses can miss those of real films by about 2 eV either way. Silica's is 9.9 eV against a measured 8.9 (Afanas'ev and Stesmans, 2000).", "The quick quench leaves defects in some films, such as molecules of water, or silicon with under four anions."], "against_photoemission": "This very pair wasn't compared. In the check's Al₂O₃ on monolayer WS₂, the barrier for holes is 0.32 eV above one group's measured value. This design may miss by another amount.", "this_stack": {"electron_barrier_ev": 1.884, "hole_barrier_ev": 3.0, "r2scan_gap_at_one_k_point_ev": 1.95}, "mean_of_all_stacks": {"electron_barrier_ev": 1.7, "hole_barrier_ev": 3.183, "percent_with_a_gap": 100.0}, "partly_crystallised": false, "strongest_bragg_peak_of_the_cations": 0.221, "closest_pair_across_without_hydrogen": {"atoms": "S–O", "angstrom": 2.97}, "hydrogens_on_no_anion": 0, "oxygens_with_two_or_more_hydrogens": 0, "quench_ps": 13.8, "structure_from_learned_potential": {"lattice_angstrom": [[10.97, 0.0, 0.0], [-5.485, 9.5, 0.0], [0.0, 0.0, 24.327]], "sites_fractional": [["W", 0.1904, 0.6746, 0.0547], ["S", 0.8582, 0.3429, 0.9912], ["S", 0.8581, 0.3432, 0.1199], ["W", 0.3589, 0.0105, 0.0557], ["S", 0.0243, 0.6762, 0.9909], ["S", 0.0257, 0.6765, 0.1196], ["W", 0.1921, 0.1759, 0.056], ["S", 0.8579, 0.8426, 0.9916], ["S", 0.8581, 0.8431, 0.1198], ["W", 0.358, 0.5089, 0.0555], ["S", 0.0252, 0.1765, 0.992], ["S", 0.0247, 0.1765, 0.1196], ["W", 0.5266, 0.8426, 0.0544], ["S", 0.1914, 0.5085, 0.9909], ["S", 0.1918, 0.5105, 0.1196], ["W", 0.525, 0.3431, 0.056], ["S", 0.1929, 0.0092, 0.9925], ["S", 0.1912, 0.0091, 0.1201], ["W", 0.6908, 0.6752, 0.0555], ["S", 0.358, 0.3419, 0.9915], ["S", 0.3577, 0.3427, 0.1201], ["W", 0.8577, 0.0095, 0.0557], ["S", 0.5245, 0.6748, 0.9907], ["S", 0.5247, 0.6768, 0.1195], ["W", 0.6917, 0.1763, 0.0557], ["S", 0.3584, 0.8428, 0.9908], ["S", 0.3594, 0.842, 0.1171], ["W", 0.8577, 0.5093, 0.0555], ["S", 0.5252, 0.1768, 0.9914], ["S", 0.5247, 0.1761, 0.1202], ["W", 0.025, 0.8425, 0.0557], ["S", 0.691, 0.509, 0.9915], ["S", 0.6918, 0.5102, 0.1202], ["W", 0.0247, 0.3435, 0.0557], ["S", 0.6929, 0.0109, 0.9911], ["S", 0.6908, 0.0088, 0.1196], ["O", 0.3243, 0.7765, 0.8496], ["O", 0.2788, 0.0356, 0.839], ["O", 0.9843, 0.1704, 0.6867], ["O", 0.3146, 0.1774, 0.3408], ["O", 0.8021, 0.8051, 0.4115], ["Al", 0.321, 0.9709, 0.5917], ["O", 0.7792, 0.0145, 0.7678], ["O", 0.2571, 0.6153, 0.4134], ["O", 0.2314, 0.8287, 0.7685], ["O", 0.4901, 0.0664, 0.3156], ["Al", 0.7155, 0.4607, 0.3124], ["Al", 0.597, 0.5198, 0.6582], ["Al", 0.5071, 0.225, 0.3481], ["Al", 0.4623, 0.7355, 0.8491], ["Al", 0.2884, 0.4745, 0.7017], ["Al", 0.1389, 0.6784, 0.8186], ["O", 0.4131, 0.6985, 0.607], ["Al", 0.7973, 0.9836, 0.3971], ["O", 0.1793, 0.59, 0.3119], ["Al", 0.1834, 0.4005, 0.8313], ["O", 0.2771, 0.8034, 0.2359], ["O", 0.0989, 0.5038, 0.8521], ["Al", 0.6333, 0.1077, 0.6118], ["O", 0.0243, 0.8564, 0.7215], ["O", 0.711, 0.5307, 0.867], ["O", 0.5819, 0.3498, 0.5205], ["Al", 0.8766, 0.6957, 0.7097], ["Al", 0.3738, 0.779, 0.6631], ["Al", 0.4834, 0.1953, 0.687], ["O", 0.5034, 0.3832, 0.396], ["Al", 0.3013, 0.66, 0.4839], ["Al", 0.365, 0.9373, 0.8145], ["Al", 0.3626, 0.8981, 0.2931], ["O", 0.9598, 0.375, 0.3809], ["O", 0.41, 0.1551, 0.619], ["O", 0.7925, 0.5911, 0.769], ["O", 0.5477, 0.7296, 0.4035], ["O", 0.3892, 0.8935, 0.4301], ["O", 0.7736, 0.9692, 0.4717], ["Al", 0.9701, 0.1334, 0.7555], ["Al", 0.6728, 0.4236, 0.8077], ["O", 0.028, 0.5472, 0.7657], ["Al", 0.5241, 0.9935, 0.3789], ["Al", 0.1584, 0.3162, 0.5199], ["O", 0.7634, 0.4224, 0.4493], ["O", 0.1463, 0.836, 0.5773], ["O", 0.7386, 0.5379, 0.6103], ["O", 0.7948, 0.2303, 0.4853], ["O", 0.4488, 0.8239, 0.3311], ["Al", 0.1943, 0.0036, 0.3568], ["Al", 0.4175, 0.2451, 0.5549], ["O", 0.7648, 0.333, 0.8083], ["O", 0.6182, 0.5902, 0.4792], ["Al", 0.0304, 0.2827, 0.6325], ["O", 0.512, 0.1489, 0.4159], ["O", 0.6182, 0.8602, 0.8797], ["O", 0.7241, 0.7025, 0.6864], ["Al", 0.202, 0.9212, 0.716], ["O", 0.511, 0.5116, 0.5931], ["O", 0.6065, 0.1232, 0.6838], ["Al", 0.7228, 0.8839, 0.8228], ["O", 0.0142, 0.6695, 0.3878], ["O", 0.9474, 0.6092, 0.6685], ["O", 0.4679, 0.5581, 0.6951], ["O", 0.9983, 0.2256, 0.5601], ["Al", 0.8499, 0.4594, 0.6206], ["Al", 0.4088, 0.3853, 0.3368], ["O", 0.8817, 0.7151, 0.5192], ["O", 0.0312, 0.7558, 0.8423], ["Al", 0.2005, 0.7885, 0.4113], ["O", 0.3596, 0.0729, 0.5249], ["Al", 0.9121, 0.7539, 0.3763], ["O", 0.7077, 0.0832, 0.3893], ["O", 0.0724, 0.027, 0.8925], ["O", 0.5721, 0.7405, 0.7891], ["O", 0.2498, 0.5065, 0.5266], ["Al", 0.0147, 0.5358, 0.3454], ["Al", 0.5913, 0.7254, 0.7187], ["O", 0.0898, 0.0807, 0.783], ["O", 0.965, 0.1128, 0.3629], ["O", 0.5305, 0.0208, 0.791], ["O", 0.0949, 0.2661, 0.4541], ["O", 0.325, 0.1093, 0.7289], ["O", 0.4744, 0.9514, 0.5888], ["O", 0.5436, 0.8538, 0.697], ["O", 0.1934, 0.9576, 0.4276], ["O", 0.7507, 0.8911, 0.3253], ["O", 0.2439, 0.6142, 0.6968], ["Ti", 0.0813, 0.2987, 0.3851], ["O", 0.4817, 0.7678, 0.5013], ["O", 0.0155, 0.9086, 0.3348], ["Al", 0.6266, 0.0182, 0.7369], ["Al", 0.3545, 0.5166, 0.5865], ["Al", 0.8302, 0.1097, 0.5211], ["O", 0.9715, 0.4029, 0.6515], ["O", 0.7171, 0.025, 0.578], ["Ti", 0.698, 0.625, 0.5509], ["O", 0.2326, 0.2767, 0.8587], ["Al", 0.8426, 0.6741, 0.8348], ["Al", 0.7657, 0.2729, 0.4115], ["O", 0.2937, 0.2957, 0.5438], ["Al", 0.5549, 0.8435, 0.5669], ["Al", 0.6409, 0.7693, 0.4706], ["O", 0.5372, 0.3651, 0.2938], ["O", 0.3623, 0.5474, 0.8576], ["Al", 0.3666, 0.0337, 0.4571], ["Al", 0.9405, 0.3951, 0.8097], ["O", 0.8577, 0.8433, 0.8293], ["O", 0.491, 0.5788, 0.321], ["Al", 0.6059, 0.4321, 0.4537], ["O", 0.7265, 0.2835, 0.5902], ["Ti", 0.0316, 0.6984, 0.5335], ["O", 0.0038, 0.2766, 0.8009], ["O", 0.2572, 0.3774, 0.7629], ["O", 0.2518, 0.3963, 0.3519], ["Al", 0.6584, 0.7136, 0.352], ["Al", 0.7622, 0.357, 0.5193], ["Al", 0.0521, 0.9369, 0.8293], ["O", 0.2214, 0.4001, 0.636], ["O", 0.2941, 0.8868, 0.6632], ["O", 0.1696, 0.7154, 0.4832], ["O", 0.8967, 0.5144, 0.2872], ["Al", 0.928, 0.9928, 0.3052], ["O", 0.23, 0.8668, 0.3395], ["O", 0.4824, 0.3244, 0.8017], ["O", 0.7627, 0.6305, 0.3364], ["Ti", 0.3014, 0.2301, 0.7877], ["O", 0.5777, 0.3737, 0.6935], ["O", 0.7049, 0.3222, 0.3507], ["O", 0.6786, 0.7775, 0.5535], ["O", 0.9947, 0.0581, 0.2427], ["Al", 0.0575, 0.5516, 0.6962], ["Ti", 0.3773, 0.6424, 0.3561], ["O", 0.9254, 0.5047, 0.5518], ["H", 0.1977, 0.6417, 0.2771], ["H", 0.941, 0.5834, 0.2584], ["H", 0.9641, 0.1016, 0.2162], ["H", 0.3171, 0.8126, 0.1998], ["H", 0.2858, 0.0616, 0.8774], ["H", 0.4224, 0.5065, 0.8612], ["H", 0.161, 0.1859, 0.8767], ["H", 0.9889, 0.9942, 0.9144]]}, "structure_after_r2scan": {"lattice_angstrom": [[10.97, 0.0, 0.0], [-5.485, 9.5, 0.0], [0.0, 0.0, 24.327]], "sites_fractional": [["W", 0.2456, 0.6908, 0.0574], ["S", 0.9123, 0.3579, 0.9933], ["S", 0.912, 0.3574, 0.1226], ["W", 0.413, 0.0249, 0.0576], ["S", 0.0786, 0.6906, 0.993], ["S", 0.079, 0.6909, 0.1221], ["W", 0.2464, 0.1913, 0.0578], ["S", 0.9101, 0.8547, 0.9945], ["S", 0.9128, 0.8574, 0.1226], ["W", 0.4124, 0.5242, 0.0579], ["S", 0.0796, 0.1933, 0.9941], ["S", 0.0801, 0.1922, 0.1221], ["W", 0.5806, 0.8574, 0.0571], ["S", 0.2457, 0.5242, 0.9932], ["S", 0.2461, 0.5253, 0.1225], ["W", 0.5794, 0.3576, 0.0581], ["S", 0.2469, 0.0245, 0.9933], ["S", 0.2462, 0.0243, 0.1223], ["W", 0.7447, 0.6893, 0.0586], ["S", 0.4132, 0.3579, 0.9932], ["S", 0.4124, 0.3576, 0.1225], ["W", 0.9126, 0.0245, 0.0581], ["S", 0.5793, 0.6896, 0.9932], ["S", 0.5785, 0.6908, 0.1226], ["W", 0.7459, 0.1907, 0.0578], ["S", 0.4133, 0.8578, 0.9929], ["S", 0.4146, 0.8581, 0.1208], ["W", 0.912, 0.5243, 0.058], ["S", 0.5797, 0.1916, 0.9931], ["S", 0.5792, 0.1907, 0.1224], ["W", 0.0795, 0.8575, 0.0578], ["S", 0.7456, 0.5239, 0.9937], ["S", 0.7456, 0.5235, 0.1232], ["W", 0.0792, 0.3588, 0.0581], ["S", 0.7469, 0.0247, 0.993], ["S", 0.7459, 0.0241, 0.1223], ["O", 0.3105, 0.7719, 0.848], ["O", 0.2686, 0.034, 0.8395], ["O", 0.9746, 0.1683, 0.6878], ["O", 0.3041, 0.1753, 0.3382], ["O", 0.7923, 0.8056, 0.4091], ["Al", 0.3067, 0.9627, 0.5903], ["O", 0.7662, 0.011, 0.7677], ["O", 0.2535, 0.5768, 0.4169], ["O", 0.2149, 0.8265, 0.7681], ["O", 0.4774, 0.0613, 0.314], ["Al", 0.7011, 0.4587, 0.3107], ["Al", 0.5828, 0.516, 0.6566], ["Al", 0.4945, 0.2202, 0.346], ["Al", 0.4494, 0.7323, 0.8488], ["Al", 0.2739, 0.4684, 0.7023], ["Al", 0.125, 0.6744, 0.8185], ["O", 0.3988, 0.6969, 0.6075], ["Al", 0.7825, 0.9802, 0.3968], ["O", 0.1637, 0.588, 0.3157], ["Al", 0.1716, 0.3962, 0.8319], ["O", 0.2652, 0.7942, 0.2351], ["O", 0.0876, 0.5002, 0.8522], ["Al", 0.6202, 0.1039, 0.6109], ["O", 0.0099, 0.8547, 0.7155], ["O", 0.6971, 0.5306, 0.8674], ["O", 0.564, 0.3423, 0.5192], ["Al", 0.8621, 0.6924, 0.7087], ["Al", 0.3577, 0.7724, 0.6646], ["Al", 0.4689, 0.1906, 0.6858], ["O", 0.4888, 0.38, 0.3948], ["Al", 0.285, 0.6502, 0.483], ["Al", 0.351, 0.9332, 0.8137], ["Al", 0.3486, 0.8931, 0.292], ["O", 0.9448, 0.3727, 0.3816], ["O", 0.3927, 0.1471, 0.618], ["O", 0.7798, 0.5918, 0.7693], ["O", 0.5404, 0.7361, 0.4026], ["O", 0.3665, 0.8849, 0.4274], ["O", 0.7606, 0.9658, 0.4714], ["Al", 0.9584, 0.1282, 0.7564], ["Al", 0.6616, 0.4234, 0.8084], ["O", 0.0141, 0.5425, 0.7659], ["Al", 0.5079, 0.9857, 0.3776], ["Al", 0.1451, 0.3121, 0.5199], ["O", 0.7477, 0.4173, 0.4488], ["O", 0.1386, 0.8176, 0.5733], ["O", 0.7249, 0.5348, 0.6082], ["O", 0.7792, 0.2245, 0.4848], ["O", 0.4303, 0.8174, 0.3318], ["Al", 0.1796, 0.0047, 0.3535], ["Al", 0.4, 0.2359, 0.5538], ["O", 0.7533, 0.3327, 0.8094], ["O", 0.6054, 0.5879, 0.4781], ["Al", 0.0174, 0.2772, 0.6324], ["O", 0.4967, 0.1429, 0.4142], ["O", 0.6032, 0.8597, 0.8795], ["O", 0.7091, 0.6974, 0.6853], ["Al", 0.187, 0.9178, 0.7146], ["O", 0.4975, 0.5119, 0.592], ["O", 0.5924, 0.1185, 0.6829], ["Al", 0.7103, 0.8823, 0.8237], ["O", 0.9967, 0.669, 0.3847], ["O", 0.9284, 0.5997, 0.669], ["O", 0.4533, 0.5534, 0.6949], ["O", 0.9845, 0.2206, 0.56], ["Al", 0.8355, 0.4547, 0.6196], ["Al", 0.3948, 0.3797, 0.3348], ["O", 0.8701, 0.7133, 0.5186], ["O", 0.018, 0.7534, 0.8425], ["Al", 0.1793, 0.7935, 0.4086], ["O", 0.3407, 0.064, 0.5234], ["Al", 0.8977, 0.7555, 0.3717], ["O", 0.6914, 0.0786, 0.389], ["O", 0.0691, 0.0259, 0.8966], ["O", 0.5617, 0.7367, 0.7895], ["O", 0.233, 0.502, 0.5288], ["Al", 0.9938, 0.5296, 0.3448], ["Al", 0.578, 0.7202, 0.7188], ["O", 0.0769, 0.074, 0.7845], ["O", 0.9506, 0.114, 0.3635], ["O", 0.5155, 0.0172, 0.7895], ["O", 0.0853, 0.2641, 0.4535], ["O", 0.3113, 0.1062, 0.7283], ["O", 0.4628, 0.9505, 0.5868], ["O", 0.5286, 0.8482, 0.6978], ["O", 0.1776, 0.9588, 0.4251], ["O", 0.737, 0.8916, 0.3237], ["O", 0.2285, 0.6079, 0.6978], ["Ti", 0.0715, 0.3008, 0.3849], ["O", 0.4642, 0.7635, 0.501], ["O", 0.0018, 0.9118, 0.3313], ["Al", 0.6136, 0.0146, 0.7364], ["Al", 0.34, 0.5156, 0.5876], ["Al", 0.8169, 0.1055, 0.521], ["O", 0.9582, 0.3979, 0.6503], ["O", 0.7046, 0.0209, 0.578], ["Ti", 0.6846, 0.6228, 0.55], ["O", 0.2238, 0.2744, 0.8592], ["Al", 0.8294, 0.6742, 0.8353], ["Al", 0.7513, 0.2683, 0.4108], ["O", 0.2783, 0.2884, 0.5435], ["Al", 0.5396, 0.8403, 0.5664], ["Al", 0.6251, 0.7668, 0.4703], ["O", 0.5241, 0.3619, 0.2919], ["O", 0.351, 0.5443, 0.8567], ["Al", 0.3512, 0.0304, 0.4552], ["Al", 0.9284, 0.3907, 0.8104], ["O", 0.8475, 0.845, 0.8323], ["O", 0.4782, 0.5763, 0.3217], ["Al", 0.5906, 0.428, 0.4528], ["O", 0.7105, 0.2793, 0.5896], ["Ti", 0.0155, 0.6873, 0.529], ["O", 0.9912, 0.2713, 0.802], ["O", 0.2432, 0.3701, 0.763], ["O", 0.2342, 0.3845, 0.3459], ["Al", 0.6455, 0.7148, 0.3506], ["Al", 0.745, 0.3504, 0.5184], ["Al", 0.0429, 0.9362, 0.8332], ["O", 0.2083, 0.3953, 0.6364], ["O", 0.2798, 0.8815, 0.6623], ["O", 0.1479, 0.6986, 0.4754], ["O", 0.8811, 0.5095, 0.2856], ["Al", 0.9134, 0.9985, 0.3043], ["O", 0.2136, 0.8669, 0.3366], ["O", 0.4714, 0.3235, 0.8002], ["O", 0.7484, 0.6303, 0.333], ["Ti", 0.2901, 0.2255, 0.7879], ["O", 0.5637, 0.369, 0.6908], ["O", 0.6916, 0.3209, 0.3498], ["O", 0.6633, 0.7745, 0.5519], ["O", 0.9777, 0.0698, 0.2421], ["Al", 0.0411, 0.5449, 0.6961], ["Ti", 0.361, 0.6328, 0.3565], ["O", 0.9096, 0.4977, 0.5503], ["H", 0.1837, 0.6387, 0.2805], ["H", 0.9262, 0.5785, 0.2569], ["H", 0.9395, 0.111, 0.218], ["H", 0.3131, 0.7932, 0.2022], ["H", 0.2817, 0.0624, 0.8779], ["H", 0.4123, 0.5046, 0.8604], ["H", 0.1557, 0.1847, 0.8785], ["H", 0.9836, 0.0004, 0.916]]}, "definitions": "The barrier for holes is the channel's valence edge less the insulator's, and that for electrons is the insulator's conduction edge less the channel's. By our own rule, the glass's valence edge passes over one filled level for every 20 anions, which in oxides usually puts it 0.2 to 0.7 eV under the highest, and with nitrogen can put it further. Its conduction edge passes over up to as many empty levels that are spread over fewer than ten atoms.", "run_times": ["r²SCAN and HSE06 on the channel in our DFT code, 2 runs (3 to 12 atoms): 22 to 28 s each on 16 vCPUs (AMD EPYC, Intel Xeon).", "melt, quench and vibrations of the glass with PET-MAD, 6 runs (125 atoms): 1,057 to 2,979 s each on 4 vCPUs (AMD EPYC, Intel Xeon).", "r²SCAN relaxation of the glass in our DFT code, 6 runs (125 atoms): 115 to 722 s each on 16 vCPUs (AMD EPYC, Intel Xeon).", "levels of the glass in our DFT code, once with HSE06 and twice with dielectric-dependent PBE0, 6 runs (125 atoms): 191 to 329 s each on 16 vCPUs (AMD EPYC).", "melt and quench of the film with PET-MAD, 16 runs (142 atoms): 2,288 to 2,883 s each on 4 vCPUs (AMD EPYC).", "relaxation of the sheet on the film with PET-MAD and D3, 16 runs (178 atoms): 428 to 734 s each on 4 vCPUs (AMD EPYC).", "r²SCAN+rVV10 relaxation of the stack in our DFT code, 16 runs (178 atoms): 55 to 167 s each on 16 vCPUs (AMD EPYC, Intel Xeon)."]}